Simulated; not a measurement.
{"material": "amorphous SiO₂/largely crystalline HfO₂ with an oxide layer of 50% C and 50% Gd", "family": "dipole layers between amorphous silica and largely crystalline hafnia", "design": {"dopant": "Gd", "codopant": "C", "share": 50}, "added_cations_1e14_per_cm2": {"C": 3.63, "Gd": 3.63}, "method": "Learned potentials made this structure. NEP89 quenched the two films, and PET-MAD relaxed them, and then, with every mass set to 25 u, melted the middle of the stack at 5000 K, held it at 3200 K for 4.5 ps, cooled it to 1400 K in 9 ps and then to 100 K, and relaxed it. r²SCAN in VASP at 420 eV (PAW, Γ point, dipole correction) then relaxed it for up to 12 steps, towards 0.12 eV/Å. Atoms tagged 0 stayed where the potentials put them, and those tagged 2 moved as one body. A threshold shift is the vacuum step of a blank, which is the same stack with a layer of HfO₂, less this stack's. The learned potential is poor for open 4f shells, so it melted Y in place of Gd, and only the DFT relaxation tells the two apart. There Gd is trivalent, with its 4f electrons held in the core, so their levels are left out of the gap. In trials with C alone, no chain of bonds joined the silica to the hafnia in 12 of 16 cells. The shift of such a cell is that of two separate faces with the oxide between them, and not of a bonded gate stack. About half of the carbon was free CO₂. Our DFT code has no PAW file of Eu, Gd or Yb with 4f in the core, so VASP calculated these cells. The undoped ones are our DFT code's.", "check_against_measurements": "This method missed its check: for six elements, differences between mean shifts were 0.32 V off, where 0.25 was allowed and predicting no change gives 0.44. That supports a large change's direction, and not its size. The other quantities are unchecked. No measured shift was compared for C. Measured with Gd alone, in other stacks: about −0.35 V from a cap of unknown dose, though +0.11 V without the gate's silicon overlayer (Caraveo-Frescas et al., Applied Physics Letters, 2012).", "limits": "There is no silicon channel, gate metal or fixed charge, and the layer was put at the interface by hand. The potentials have no explicit long-range electrostatics. PET-MAD's energies favour large dipoles more than r²SCAN's do, so it probably exaggerates differences between layers. The slab's free faces can set its gap. The melt's height is fixed by an assumed volume for each oxide, which the added thickness mostly repeats.", "note": "This is one small glass. Its step scatters from glass to glass by 0.6 to 1.2 V, depending on the layer, so only the mean of many is a prediction. A state's shares are of its weight inside VASP's PAW spheres, and another division would give other shares.", "zero_of_the_shifts": "The blank only adds HfO₂ to HfO₂, which should shift nothing, yet its vacuum step lies 0.26 ± 0.05 V from that of the stack with no layer, for an unknown cause. So the zero of these shifts is unsure by about that much, and those from the blank were mostly more negative than the measured ones.", "threshold_shift_of_all_cells_V": {"mean": -0.53, "standard_error": 0.09, "cells": 125, "mean_from_the_stack_with_no_layer": -0.276}, "r2SCAN": {"vacuum_step_hafnia_less_silica_eV": -1.604, "slab_gap_eV": 3.292, "highest_filled_state_shares": {"O": 0.92, "Si": 0.0, "Hf": 0.01, "C": 0.0, "Gd": 0.07}, "lowest_empty_state_shares": {"O": 0.14, "Si": 0.0, "Hf": 0.86, "C": 0.0, "Gd": 0.0}, "threshold_shift_V": 0.054, "largest_force_left_eV_per_angstrom": 0.249, "dopants": {"C": {"effective_coordination_number": 2.94, "oxygen_bond_angstrom": 1.284, "share_of_its_oxygens_on_Si": 0.08, "share_of_its_oxygens_on_Hf": 0.5}, "Gd": {"effective_coordination_number": 4.96, "oxygen_bond_angstrom": 2.257, "share_of_its_oxygens_on_Si": 0.75, "share_of_its_oxygens_on_Hf": 0.0}}, "Si_O_Si_bridges": 40, "oxygens_on_one_Si": 15, "O_O_bonds": 0}, "structure_from_the_learned_potentials": {"cell_angstrom": [10.5, 10.5, 30.0], "elements": "O O Si O O O O O O O Si O O O Si Si O O Si Si O O Si Si O O Si O Si Si O Si Si Si Si Si O Si Si O Si O Si O O O O O Si O O O O O O Si O O O O O O O Si O O Si O O O O O Hf O O Hf O O O O O Hf Hf Hf O Hf O O O O Hf O O O Hf O O Hf Hf O O O O O O O Hf O O O Hf Hf Hf O O O O O O O O Hf O O O Hf Hf Hf O Hf O Hf O O Hf O O O O Hf Hf Hf O O C O O O O O O O Gd O O C O Gd O O C Gd O O Gd C", "tags": "0101110100101101000010010111110001110000000001010000111101111101111110002112122122111122222122111122112112122111211221212211211212222112112212211111111111111111111111", "positions_angstrom": [[8.918, 8.432, 8.44], [3.191, 0.104, 12.268], [9.775, 1.052, 7.206], [5.219, 0.952, 11.195], [3.583, 9.868, 9.838], [5.653, 8.999, 11.44], [4.837, 8.443, 8.038], [7.452, 5.628, 13.89], [6.283, 1.078, 8.654], [0.777, 1.049, 6.619], [7.243, 9.228, 11.62], [5.702, 6.305, 5.609], [0.711, 0.506, 11.31], [4.877, 6.649, 10.03], [7.134, 6.383, 6.482], [10.302, 8.879, 17.338], [3.78, 4.45, 5.354], [2.109, 9.531, 5.494], [1.842, 8.138, 6.335], [5.511, 2.351, 8.008], [0.208, 7.943, 10.491], [2.535, 3.349, 7.308], [4.111, 5.93, 6.005], [8.586, 3.558, 10.543], [6.579, 3.515, 7.785], [10.029, 1.619, 15.451], [0.342, 1.52, 10.107], [0.644, 5.26, 11.575], [5.855, 5.353, 13.672], [9.288, 8.109, 9.944], [4.159, 5.885, 7.629], [8.142, 3.76, 7.507], [2.794, 3.078, 8.877], [1.553, 0.139, 12.709], [2.061, 4.611, 11.324], [8.855, 5.229, 13.024], [8.94, 2.442, 6.906], [2.239, 0.499, 6.192], [9.228, 8.556, 6.849], [8.087, 7.658, 6.08], [5.133, 6.892, 8.472], [8.111, 5.044, 6.482], [3.501, 2.99, 6.043], [4.367, 2.756, 9.077], [4.866, 2.257, 6.534], [9.944, 2.695, 10.789], [2.849, 6.98, 5.686], [3.062, 5.837, 11.829], [3.508, 9.333, 8.367], [3.264, 0.193, 7.473], [6.653, 6.576, 8.024], [2.259, 8.384, 7.904], [7.992, 7.973, 10.837], [9.508, 3.951, 13.664], [2.393, 3.37, 12.287], [4.186, 9.731, 11.326], [0.204, 7.961, 6.392], [2.474, 4.387, 9.762], [7.258, 2.598, 10.652], [3.447, 8.216, 11.75], [7.706, 9.31, 13.117], [1.018, 9.235, 13.221], [8.663, 4.085, 9.018], [6.575, 1.172, 10.299], [7.639, 0.004, 10.678], [8.364, 4.837, 11.503], [4.294, 6.842, 11.526], [1.76, 1.965, 9.435], [5.433, 6.516, 12.612], [9.102, 10.183, 6.597], [2.8, 1.732, 5.261], [9.939, 0.973, 8.826], [10.291, 7.937, 24.312], [4.989, 10.417, 21.148], [8.584, 5.21, 21.051], [6.79, 2.69, 24.315], [2.8, 2.198, 20.493], [1.543, 3.983, 24.686], [3.29, 1.214, 22.925], [3.326, 10.168, 18.939], [10.289, 9.189, 22.729], [3.29, 2.688, 24.313], [3.692, 3.25, 17.542], [10.184, 9.046, 20.664], [10.138, 7.33, 17.925], [8.828, 6.406, 19.323], [8.541, 1.544, 24.739], [3.29, 6.465, 22.927], [6.792, 6.464, 22.926], [8.539, 9.233, 24.687], [8.541, 5.352, 23.214], [8.309, 8.088, 20.231], [10.291, 6.467, 22.923], [1.539, 1.542, 24.737], [1.797, 1.043, 19.375], [4.794, 1.938, 16.47], [10.155, 9.936, 18.705], [10.109, 3.772, 20.627], [3.291, 7.938, 24.314], [5.04, 1.542, 24.738], [1.521, 10.052, 20.944], [4.334, 7.401, 16.482], [10.29, 1.216, 22.926], [2.747, 7.703, 19.064], [5.268, 8.09, 20.134], [5.041, 6.792, 24.739], [3.603, 9.005, 20.587], [6.79, 9.188, 22.73], [10.29, 3.939, 22.732], [8.65, 10.492, 21.062], [6.699, 9.412, 20.52], [8.662, 1.136, 19.135], [6.792, 7.937, 24.314], [1.506, 4.891, 20.997], [2.772, 4.292, 16.004], [5.036, 3.983, 24.687], [8.537, 3.984, 24.689], [5.334, 3.904, 13.361], [6.791, 1.215, 22.927], [5.04, 5.114, 21.138], [8.543, 6.792, 24.739], [5.04, 0.102, 23.214], [0.33, 7.242, 20.326], [2.287, 1.985, 17.716], [3.29, 3.938, 22.729], [3.386, 4.049, 20.602], [6.622, 4.223, 20.195], [1.539, 0.102, 23.211], [2.806, 4.709, 18.763], [5.04, 5.352, 23.214], [5.04, 9.232, 24.687], [8.539, 0.103, 23.214], [6.79, 3.937, 22.731], [1.36, 9.127, 16.915], [3.217, 8.882, 17.377], [1.538, 9.233, 24.685], [0.052, 1.951, 19.902], [7.164, 5.495, 18.833], [3.291, 9.187, 22.73], [10.291, 2.688, 24.315], [1.397, 6.187, 18.853], [1.54, 5.353, 23.214], [1.539, 6.792, 24.739], [8.143, 2.834, 20.136], [4.62, 0.873, 15.736], [5.138, 5.868, 15.135], [6.32, 7.734, 15.555], [10.432, 3.516, 16.497], [4.192, 10.289, 16.289], [10.235, 4.912, 19.012], [7.025, 0.077, 18.977], [9.223, 9.041, 16.209], [0.807, 3.201, 14.334], [9.055, 1.993, 17.418], [1.759, 1.345, 13.747], [2.063, 5.396, 15.801], [9.592, 6.681, 13.272], [4.118, 2.166, 12.827], [1.803, 6.184, 16.773], [5.018, 3.39, 19.199], [9.856, 2.388, 16.424], [8.335, 7.979, 14.579], [4.863, 0.917, 14.516], [1.627, 5.58, 14.634], [1.132, 7.234, 12.431], [5.299, 7.042, 15.72]]}, "structure_after_r2SCAN": {"cell_angstrom": [10.5, 10.5, 30.0], "elements": "O O Si O O O O O O O Si O O O Si Si O O Si Si O O Si Si O O Si O Si Si O Si Si Si Si Si O Si Si O Si O Si O O O O O Si O O O O O O Si O O O O O O O Si O O Si O O O O O Hf O O Hf O O O O O Hf Hf Hf O Hf O O O O Hf O O O Hf O O Hf Hf O O O O O O O Hf O O O Hf Hf Hf O O O O O O O O Hf O O O Hf Hf Hf O Hf O Hf O O Hf O O O O Hf Hf Hf O O C O O O O O O O Gd O O C O Gd O O C Gd O O Gd C", "tags": "0101110100101101000010010111110001110000000001010000111101111101111110002112122122111122222122111122112112122111211221212211211212222112112212211111111111111111111111", "positions_angstrom": [[8.918, 8.432, 8.44], [3.184, 0.041, 12.282], [9.775, 1.052, 7.206], [5.228, 0.907, 11.198], [3.551, 9.838, 9.849], [5.64, 8.952, 11.417], [4.837, 8.443, 8.038], [7.453, 5.632, 13.882], [6.283, 1.078, 8.654], [0.777, 1.049, 6.619], [7.226, 9.197, 11.598], [5.702, 6.305, 5.609], [0.723, 0.493, 11.31], [4.892, 6.628, 10.033], [7.134, 6.383, 6.482], [10.29, 8.695, 17.407], [3.78, 4.45, 5.354], [2.109, 9.531, 5.494], [1.842, 8.138, 6.335], [5.511, 2.351, 8.008], [0.187, 7.871, 10.49], [2.535, 3.349, 7.308], [4.111, 5.93, 6.005], [8.594, 3.533, 10.537], [6.579, 3.515, 7.785], [9.948, 1.499, 15.387], [0.355, 1.504, 10.101], [0.653, 5.153, 11.663], [5.863, 5.316, 13.688], [9.273, 8.064, 9.932], [4.159, 5.885, 7.629], [8.142, 3.76, 7.507], [2.794, 3.078, 8.877], [1.548, 0.104, 12.71], [2.075, 4.547, 11.333], [8.859, 5.198, 13.04], [8.94, 2.442, 6.906], [2.239, 0.499, 6.192], [9.228, 8.556, 6.849], [8.087, 7.658, 6.08], [5.133, 6.892, 8.472], [8.111, 5.044, 6.482], [3.501, 2.99, 6.043], [4.367, 2.756, 9.077], [4.866, 2.257, 6.534], [9.956, 2.678, 10.783], [2.849, 6.98, 5.686], [3.074, 5.78, 11.814], [3.508, 9.333, 8.367], [3.264, 0.193, 7.473], [6.653, 6.576, 8.024], [2.259, 8.384, 7.904], [7.982, 7.935, 10.833], [9.454, 3.927, 13.749], [2.454, 3.285, 12.245], [4.172, 9.681, 11.326], [0.204, 7.961, 6.392], [2.436, 4.382, 9.752], [7.276, 2.563, 10.647], [3.444, 8.165, 11.753], [7.671, 9.304, 13.102], [0.957, 9.221, 13.222], [8.663, 4.085, 9.018], [6.579, 1.145, 10.293], [7.632, -0.04, 10.648], [8.38, 4.796, 11.523], [4.299, 6.796, 11.525], [1.769, 1.95, 9.429], [5.419, 6.473, 12.633], [9.102, 10.183, 6.597], [2.8, 1.732, 5.261], [9.939, 0.973, 8.826], [10.25, 7.689, 24.338], [4.964, 10.182, 21.188], [8.542, 4.995, 21.083], [6.749, 2.441, 24.34], [2.797, 1.967, 20.525], [1.502, 3.734, 24.712], [3.249, 0.966, 22.951], [3.264, 9.948, 18.998], [10.248, 8.94, 22.754], [3.249, 2.44, 24.338], [3.625, 3.065, 17.573], [10.145, 8.827, 20.709], [10.094, 7.144, 17.976], [8.796, 6.201, 19.363], [8.5, 1.295, 24.765], [3.249, 6.217, 22.953], [6.75, 6.216, 22.952], [8.498, 8.984, 24.712], [8.5, 5.104, 23.24], [8.274, 7.881, 20.265], [10.25, 6.218, 22.949], [1.498, 1.293, 24.763], [1.753, 0.831, 19.43], [4.692, 1.732, 16.506], [10.165, 9.738, 18.782], [10.062, 3.57, 20.656], [3.25, 7.69, 24.34], [4.999, 1.294, 24.764], [1.477, 9.85, 21.006], [4.407, 7.22, 16.657], [10.249, 0.967, 22.952], [2.71, 7.485, 19.147], [5.242, 7.91, 20.114], [5.0, 6.544, 24.764], [3.577, 8.785, 20.625], [6.748, 8.939, 22.756], [10.248, 3.691, 22.758], [8.618, 10.274, 21.1], [6.676, 9.207, 20.538], [8.656, 0.932, 19.164], [6.751, 7.689, 24.339], [1.469, 4.659, 21.051], [2.729, 4.117, 16.038], [4.995, 3.734, 24.713], [8.496, 3.736, 24.714], [5.377, 3.853, 13.386], [6.75, 0.967, 22.953], [5.007, 4.866, 21.175], [8.502, 6.543, 24.765], [4.999, -0.147, 23.24], [0.276, 7.028, 20.362], [2.24, 1.791, 17.793], [3.249, 3.69, 22.754], [3.345, 3.818, 20.636], [6.58, 4.009, 20.198], [1.498, -0.146, 23.237], [2.74, 4.486, 18.818], [4.999, 5.104, 23.24], [4.998, 8.984, 24.713], [8.498, -0.145, 23.239], [6.749, 3.689, 22.756], [1.35, 8.911, 16.984], [3.194, 8.661, 17.451], [1.497, 8.984, 24.71], [0.022, 1.754, 19.961], [7.141, 5.286, 18.862], [3.249, 8.938, 22.755], [10.249, 2.44, 24.34], [1.367, 5.98, 18.902], [1.498, 5.104, 23.24], [1.498, 6.544, 24.765], [8.107, 2.635, 20.129], [4.555, 0.654, 15.778], [5.143, 5.793, 15.159], [6.381, 7.598, 15.697], [10.437, 3.304, 16.564], [4.125, 10.069, 16.34], [10.21, 4.72, 19.061], [7.027, -0.128, 19.01], [9.212, 8.929, 16.294], [0.793, 3.145, 14.339], [9.066, 1.731, 17.434], [1.778, 1.291, 13.772], [2.078, 5.266, 15.856], [9.601, 6.649, 13.268], [4.158, 2.088, 12.883], [1.832, 6.038, 16.857], [4.97, 3.202, 19.201], [9.829, 2.189, 16.431], [8.333, 7.972, 14.575], [4.827, 0.69, 14.559], [1.668, 5.512, 14.69], [1.154, 7.198, 12.43], [5.348, 6.913, 15.837]]}, "run_times": ["melt and quench of 2 cells with the learned potential PET-MAD, 64 runs (166 atoms): 3,452 to 7,091 s each on 4 vCPUs (AMD EPYC).", "r²SCAN relaxation in VASP, 126 runs (166 atoms): 1,033 to 8,499 s each on 16 vCPUs (AMD EPYC, Intel Xeon).", "HSE06 single point in VASP, 4 runs (166 atoms): 1,476 to 3,916 s each on 16 vCPUs (AMD EPYC)."]}